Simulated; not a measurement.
{"formula": "Dy6TeO12", "space_group": "R-3", "property": "effective masses", "method": {"name": "r²SCAN without spin–orbit coupling or phonons, as the bare bands' conductivity masses, averaged over each edge's carriers at 300 K", "program": "Our DFT code and BoltzTraP2 26.3.1"}, "notes": ["A carrier's mass is the harmonic mean over directions.", "The distance to the next band is the least at one k-point, among the states within 0.1 eV of the edge.", "Real 4f levels, which are left out, can lie within the gap, and then take the place of a band edge.", "Coordinates of k are in the reciprocal axes of the conventional cell.", "The remaining notes are on the crystal's structure and ground state.", "Dy is calculated as trivalent, with its 4f electrons held in the core, so their moment and levels are left out. Its PAW file is pslibrary's, regenerated with an added f projector that was set by agreement with VASP.", "The gap in r²SCAN is usually too narrow, but the 4f levels that are left out, above all Pr's and Tb's, can really lie inside a wide gap, and make the real one narrower still.", "The ground state's values with spin–orbit coupling are our DFT code's without it, plus the changes that VASP finds in r²SCAN, since our DFT code can't add it with our PAW files that hold 4f electrons in the core."], "caution": "Some of these results are doubtful; see the notes after them.", "values": {"electron_mass_mₑ": 0.83, "electron_masses_by_direction_mₑ": {"in the ab plane": 0.77, "along c": 0.99}, "electron_density_of_states_mass_mₑ": 0.79, "effective_density_of_conduction_states_at_300_K_per_cm3": 1.8e+19, "conduction_bottom_at": "Γ", "distance_to_the_next_conduction_band_eV": 1.9, "hole_mass_mₑ": 3.8, "hole_masses_by_direction_mₑ": {"in the ab plane": 2.8, "along c": 11}, "hole_density_of_states_mass_mₑ": 11, "effective_density_of_valence_states_at_300_K_per_cm3": 9.6e+20, "valence_top_at": "near k = (0.54, −0.4, 0.17)", "distance_to_the_next_valence_band_eV": 0.0}, "structure": {"cell": {"a": 9.774, "c": 9.316}, "sites": [["Dy", "18f", 0.0418, 0.2537, 0.6435], ["Te", "3a", 0, 0, 0], ["O", "18f", 0.0328, 0.2239, 0.4012], ["O", "18f", 0.0408, 0.1854, 0.8888]], "relaxed_in": "r²SCAN", "starting_structure": "a calculated one from the Open Quantum Materials Database"}, "ground_state": {"method": "r²SCAN", "program": "our DFT code", "energy_above_hull_meV_per_atom": 0, "magnetic_order_without_4f_moments": "none"}, "notes_on_the_results": {"on_the_method": {"known_error": "We have no test on bands as narrow as its holes', whose masses depend strongly on the functional, and whose real carriers often hop as small polarons."}}, "run_times": {"this_property": ["Our DFT code, r²SCAN single point with band energies, 5 runs (19 atoms, 54 k-points): from 4 s (bands at 46 k-points) to 17 s (bands at 320 k-points) on 16 vCPUs, summing to 50 s.", "Our DFT code, r²SCAN single point with band energies (19 atoms, 54 k-points, bands at 1 k-point): 17 s on 4 vCPUs (Intel Xeon).", "BoltzTraP2, band interpolation and Boltzmann transport (19 atoms, 6 bands, 552 irreducible k-points): 6 s on 4 vCPUs (Intel Xeon).", "Together these used 15 vCPU-minutes."]}}